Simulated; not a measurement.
{"formula": "Y2SiP", "space_group": "Cmcm", "property": "electric field gradients and quadrupole couplings", "method": {"name": "r²SCAN", "program": "dft", "known_error": "In our tests on 74 crystals, 83 quadrupole couplings of various elements lay typically 10% from the measured ones, and within 25% four times in five, though small ones can be far off."}, "notes": ["The gradients are for atoms at rest. Vzz is the tensor's principal value of largest size. A site's number counts its element's sites in the structure's order."], "caution": "Some of these results are doubtful; see the notes after them.", "values": {"sites": {"Y1": {"Vzz_1e21_V_per_m2": -3.58, "asymmetry": 0.27}, "Y2": {"Vzz_1e21_V_per_m2": 3.4, "asymmetry": 0.15}, "Si": {"Vzz_1e21_V_per_m2": -4.05, "asymmetry": 0.21}, "P": {"Vzz_1e21_V_per_m2": -1.35, "asymmetry": 0.39, "Vzz_axis": "along b (towards a neighbouring Y)"}}}, "structure": {"cell": {"a": 4.153, "b": 22.214, "c": 3.907}, "sites": [["Y", "4c", 0, 0.0661, 0.25], ["Y", "4c", 0, 0.3131, 0.25], ["Si", "4c", 0, 0.4637, 0.25], ["P", "4c", 0, 0.1879, 0.25]], "relaxed_in": "r²SCAN", "starting_structure": "a calculated one from the Alexandria database"}, "ground_state": {"method": "r²SCAN", "program": "dft", "energy_above_hull_meV_per_atom": 19, "magnetic_order": "none"}, "notes_on_the_results": {"notes": ["By Löwdin's projections, P's p orbital along the axis of Vzz holds 1.37 electrons, and the two across it 1.35 each on average. These counts move charge from anions to cations, so they compare only between sites with like neighbours, and to about 0.03 electron. In our tests an imbalance of under 0.2 electron followed the gradient poorly.", "At Y1, Y2 and Si, a coarser mesh of k-points may change the gradient by up to a quarter, or by 0.04 × 10²¹ V/m² where it is small."]}, "run_times": {"this_property": ["r²SCAN single point with electric field gradients, 2 runs (8 atoms): 8 s (990 k-points) and 10 s (2,340 k-points) on 16 vCPUs (AMD EPYC).", "r²SCAN single point (8 atoms, 528 k-points): 21 s on 4 vCPUs (AMD EPYC).", "Together these used 6.2 vCPU-minutes."]}}